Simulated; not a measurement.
{"formula": "SrSn2Bi2", "space_group": "P2_1/m", "property": "Bader charges", "method": {"name": "r²SCAN+rVV10, with Bader's analysis of the density", "program": "our DFT code", "known_error": "In our tests on over 100 crystals, our DFT code's and VASP's mean charges of an element differed by 0.01 e in the median, and by about 0.3 e at most, in perchlorates, where our DFT code's match a calculation with all the electrons."}, "notes": ["Sites are numbered by element in the order of the structure's list, and are given only where an element's atoms differ by 0.05 e or more.", "A Bader charge is not an oxidation state: in a salt it's usually smaller, and in an alloy it also counts how the atoms share the space.", "Our own script averages the atoms' charges, and gives any maximum of the density on a bond between two like atoms of a non-metal or metalloid to those atoms.", "Electrons between the atoms, as in an electride, count as an atom's unless the density has a maximum there.", "The values leave out spin–orbit coupling."], "caution": "The crystal's structure or ground state is in some doubt; see the notes after the results.", "values": {"mean_charges_e": {"Sr": 1.37, "Sn": -0.12, "Bi": -0.56}, "charges_of_unlike_sites_e": {"Sn1": -0.18, "Sn2": -0.07, "Bi1": -0.62, "Bi2": -0.5}, "mean_basin_volumes_Å3": {"Sr": 20.9, "Sn": 29.8, "Bi": 38.5}}, "structure": {"cell": {"a": 5.311, "b": 4.535, "c": 13.318, "beta": 101.08}, "sites": [["Sr", "2e", 0.1227, 0.25, 0.2947], ["Sn", "2e", 0.5354, 0.25, 0.1043], ["Sn", "2e", 1.0865, 0.25, 0.9303], ["Bi", "2e", 0.3931, 0.25, 0.7322], ["Bi", "2e", 0.6989, 0.25, 0.487]], "relaxed_in": "r²SCAN+rVV10", "starting_structure": "a calculated one from the Alexandria database"}, "ground_state": {"method": "r²SCAN+rVV10", "program": "our DFT code", "energy_above_hull_meV_per_atom": 90, "magnetic_order": "none"}, "notes_on_the_results": {"notes": ["The remaining notes are on the crystal's structure and ground state.", "The crystal's relaxation moved far from the starting structure.", "Another structure of this formula, one built by analogy with a form of SrSn₂As₂, in space group R-3m, lies 34 meV per atom below the crystal."]}, "run_times": {"this_property": ["Our DFT code, r²SCAN+rVV10 single point with Bader charges (10 atoms, 288 k-points): 19 s on 16 vCPUs (AMD EPYC)."]}}